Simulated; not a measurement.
{"formula": "Ni6Zn5Ge", "space_group": "Immm", "property": "optical response and colour of a metal", "method": {"name": "r²SCAN", "program": "dft", "known_error": "In our tests on 21 metals, its reflectance near 633 nm missed the measured one by 4 percentage points in the median, but by 19 to 28 in copper, TiN and AuAl₂, and in an earlier test by 38 in VN."}, "notes": ["The spectrum is that of independent particles, without local fields or spin–orbit coupling. The free electrons' damping isn't calculated, but taken as 0.1 eV. The transitions between bands are smeared by 0.1 eV, and their lifetimes, which would smooth peaks and dips, are left out.", "A reflectance is a flat surface's at normal incidence, and the colour is that of its mirror reflection in daylight. They and ε are means over polarisations. The film is free-standing and has that mean ε, and the sunlight is AM1.5G. The sphere is far smaller than the wavelength, and a value for a range is a mean over photon energy.", "The lowest plasmon is taken as the first energy at which ε₁ rises through zero with an ε₂ under 2, or under 5 if that zero is sharp. The strongest peak of energy loss can lie far higher. Over 8 eV ε₁ often grazes zero, so the plasmon can be many eV wide, and another zero could have counted. Its energy hasn't been tested against measurement."], "structure": {"cell": {"a": 3.793, "b": 6.516, "c": 11.326}, "sites": [["Ni", "4g", 0, 0.2673, 0], ["Ni", "8l", 0, 0.2411, 0.3363], ["Zn", "2b", 0, 0.5, 0.5], ["Zn", "4i", 0, 0, 0.1611], ["Zn", "4j", 0.5, 0, 0.3218], ["Ge", "2c", 0.5, 0.5, 0]], "relaxed_in": "r²SCAN", "starting_structure": "a guess, made by putting other elements into another crystal's structure, and relaxing or resizing it with learned potentials"}, "values": {"unscreened_plasma_energy_of_free_electrons_eV": 5.47, "least_unscreened_plasma_energy_over_polarisations_eV": 4.43, "polarisation_of_plasmon_and_onset": "along b", "lowest_plasmon_eV": 15.66, "interband_onset_eV": null, "reflectance_percent": {"450 nm": 41, "550 nm": 54, "633 nm": 62, "650 nm": 62}, "permittivity_at_633_nm": {"ε1": -7.9, "ε2": 14}, "interband_ε2": {"0.5 eV": 70, "0.75 eV": 28, "1 eV": 18, "1.25 eV": 16, "1.5 eV": 18, "2 eV": 13, "3 eV": 7.5, "5 eV": 8.6}, "plasmonic_quality_−ε1/ε2_at_633_nm": 0.57, "colour_CIELAB": {"L*": 79, "a*": 2, "b*": 14, "C*": 14}, "sunlight_absorbed_by_an_opaque_piece_percent": 38, "daylight_through_a_10_nm_film_percent": 38, "width_of_hyperbolic_range_eV": 0.0, "absorption_of_a_small_sphere_in_water_um2_per_um3": {"400 to 700 nm": 24, "700 to 1350 nm": 5.8}, "mean_interband_ε2_from_800_to_2500_nm": 24}, "ground_state": {"method": "r²SCAN", "program": "dft", "energy_above_hull_meV_per_atom": 0, "magnetic_order": "none"}, "notes_on_the_results": {"notes": ["The free electrons' plasma energy is 5.47 eV (5.1 along a, 6.7 along b and 4.4 along c). The plasmon is given for light polarised along b, where the crystal conducts best. That polarisation's ε₁ first rises through zero at 3.26 eV, but with an ε₂ of 7.8 that is too damped to count as a plasmon. The lowest zero that is sharp, or has little loss, is the plasmon at 15.66 eV.", "Up to 8 eV, the mean ε₂ of the transitions between bands has a local peak of 15 at 4.2 eV. For light polarised along b, the ε₂ of the transitions between bands is already over 1 at 0.3 eV, the lowest energy that is looked at, so no onset is given. A clear window, in which it stays under 1 just above the plasmon, is looked for only where the plasmon lies under 5 eV.", "At 633 nm, by axis, ε is −5.8 + 14i along a, −12 + 14i along b and −5.7 + 14i along c. Depending on the polarisation, it reflects 58% along a, 70% along b and 58% along c, a contrast of 12 points.", "Between 0.5 and 5 eV, a small sphere of it in water absorbs with its most prominent peak at 3.00 eV, where its cross-section for each volume is 31 μm² per μm³ and ε is −1.9 + 8.1i for the polarisation that absorbs most. By 5 eV that cross-section has risen further, to 58. The sphere's plasmon needs ε₁ near −3.5 and a small ε₂.", "From 2.50 eV to 3.26 eV, ε₁ is negative for one polarisation and positive for another, and that is the widest of several such stretches. But to count as hyperbolic it has to be larger in size than ε₂ in both, and no such range is 0.05 eV wide. Within that stretch it comes nearest at 2.96 eV, where ε is 1.9 + 7.4i along a, −2.2 + 8.2i along b and 1.6 + 7.6i along c."]}, "run_times": {"this_property": ["r²SCAN single point with independent-particle optics (12 atoms, 480 k-points, 240-point k-mesh for the optics, 169 bands, k·p interpolation between the k-points): 3.0 min on 4 vCPUs (AMD EPYC)."]}}